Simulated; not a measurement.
{"property": "binding of a point defect to a dislocation", "host": "GaSb", "host_structure": "zinc-blende", "dislocation": "90° Shockley partial", "burgers_vector": "1/6⟨112⟩, 2.50 Å long", "line": "⟨110⟩", "glide_plane": "{111}", "core": "Sb core", "form": "glide set, with the double-period reconstruction", "defect": "interstitial Zn", "series": ["Interstitials at the 90° Shockley partial (Sb core; double period) in GaSb, by defect", "Interstitial Zn at the dislocations of GaSb, by dislocation"], "definition": "The defect's energy in the perfect crystal less that at its best place found at the core, each over the same cell without it, so that a positive value means attraction. The defect is defined by the atoms added and removed, and may take any shape. The main value has the Fermi level at the middle of each method's own gap, and on each side the charge that HSE06 makes stable there, among those found. The cores' own bands keep their filling.", "cell": "A periodic cell of 576 atoms, 17.3 Å long along the line, has two straight dislocations of opposite sign, joined by a ribbon of intrinsic stacking fault. Each lies 21 Å from the nearest other, and the cell was strained to cancel its mean stress, except along the line. The two cores are chemically unlike, and can carry opposite charges, which shifts each one's electrostatic potential. One dislocation takes the defect.", "method": "Plane-wave PAW DFT in our DFT code, at 0 K, with no vibrations or spin–orbit coupling. Every run has a cutoff of 330 eV (the middle of its fade, and below the program's default for many elements), with our DFT code's larger frozen core for Sb, and Gaussian smearing of 0.01 eV. r²SCAN relaxed the structures, at its own lattice. The values in HSE06 and a dielectric-dependent r²SCAN hybrid (6.4% exact exchange, which is 1/ε∞ in r²SCAN) are single points on those. Each supercell's energy follows our DFT code's search for lower electronic states, magnetic ones included. The reference is a perfect supercell of 576 atoms with the same length along the line. Forces are under 0.02 eV/Å, at the k-point (¼, ¼, ¼). Charged cells have Kumagai and Oba's correction, with r²SCAN's static permittivity (a mean of 16.8), and the two cells are aligned by the potential at the atoms farthest from the cores. A charge counts only where our own test finds its carriers bound to the defect, and not spread through the cell or along a core. A carrier that only a hybrid's own relaxation would trap is missed.", "search": "At the core the learned potential PET-MAD made 96 relaxations, from unlike hollows and other places and from random leaps. At each charge of the main search another learned potential relaxed 76 starts. In 168 more in all, the interstitial had changed places with a near atom. DFT relaxed 36 structures: the lowest of those, and at other charges its own lowest and some with a bond opened, and some from forms that were found for like defects or in other cells. The perfect crystal was searched likewise, with 13 in DFT.", "known_errors": "This kind of calculation missed its small check against measurements. In Si, r²SCAN binds neutral O 44% and neutral B 90% more strongly than measured, and neutral Au 53% more weakly, though measurements average over sites. A weaker check of sites, mostly against images of nitride alloys, passed with 9 of 10: in eight cases in GaN, AlN and diamond (four from one experiment) r²SCAN puts the solute on the observed side of the core, as its size alone would, and in GaN it picks the dislocation that gathers more Al, but not the one that gathers more Mg. Binding energies in other hosts, and the charge levels, are unchecked. In 15 repeats, a cell with 1.8 times the atoms changed r²SCAN's binding by 0.025 eV (3%) on average, and by up to 0.08 eV (20%) for a charged dopant in GaAs. In 5, a longer line changed it by 0.016 eV (1%) on average. In 29 random cases, two searches from different seeds, one twice as wide and neither with exchanges of atoms, gave main values within 0.05 eV in 25. For a vacancy and an interstitial in SiC they differed by 0.6 and 0.7 eV (19 and 66%). In 6 cases the energy at some charge differed by over 0.1 eV, so the other charges and the levels are less sure. On 67 bindings in 14 semiconductors, r²SCAN in VASP differed by 0.024 eV (2%) on average, and at most by 0.18 eV (43%), for Cu in InP. That leaves out five in which VASP ended in another spin state, and those in which it gave no value. In 58 tests of r²SCAN, PBEsol and RPBE on small cells, these settings gave forces within 0.5% of those at 600 eV with the default cores.", "doubts": ["A charged defect's binding here includes the electrostatic potential of a charged line, which depends on the distance to the other core, and in a real crystal on its screening.", "Some of these results are doubtful; see the notes after them."], "charge": {"at_the_core": -2, "in_the_perfect_crystal": 0}, "binding_energy_eV": {"r²SCAN": 1.29, "HSE06": 1.19, "dielectric-dependent r²SCAN hybrid": 1.39}, "agreement": "All find attraction. They span 0.20 eV, or 16% of their mean size.", "by_charge": {"+2": {"r²SCAN at the core": "leaves holes in a band", "r²SCAN in the perfect crystal": "4 Sb + 6 Ga at 2.72–3.14 Å, 0.0 μB, and metastable, as freeing carriers to a band gains 0.31 eV"}, "+1": {"r²SCAN at the core": "leaves holes in a band", "r²SCAN in the perfect crystal": "4 Ga + 6 Sb at 2.73–3.11 Å, 1.0 μB, and metastable, as freeing carriers to a band gains 0.25 eV"}, "0": {"r²SCAN at the core": "2 Sb + 1 Ga at 2.48–2.58 Å, 0.0 μB, and metastable, as freeing carriers to a band gains 0.12 eV", "r²SCAN in the perfect crystal": "4 Sb + 1 Ga at 2.57–2.72 Å, 0.0 μB"}, "−1": {"r²SCAN at the core": "3 Sb + 1 Ga at 2.50–2.84 Å, 1.0 μB, and metastable, as freeing carriers to a band gains 0.27 eV", "r²SCAN in the perfect crystal": "leaves electrons in a band"}, "−2": {"r²SCAN at the core": "1 Ga + 2 Sb at 2.33–2.59 Å, 0.0 μB", "r²SCAN in the perfect crystal": "leaves electrons in a band"}, "−3": {"r²SCAN at the core": "4 Sb + 1 Ga at 2.63–2.98 Å, 1.0 μB, but not stable while the clean core is neutral, so the core itself may hold these carriers", "r²SCAN in the perfect crystal": "not calculated"}}, "charge_levels": {"about": "Transitions between the charges that count, in eV above the perfect crystal's valence edge, so with no shallow, hydrogen-like ones. HSE06 has only the charges that r²SCAN makes stable, or nearly so, in or near its gap, at the core or in the crystal. The core's are given only within the window in which the clean core stays neutral, as judged by the clean array's bands and by opening a bond to trap two carriers. Here it's narrowed by a deeper trap, which separate runs found by relaxing a guest's charged form without the guest.", "r²SCAN": {"crystal's_gap": 0.42, "in_the_perfect_crystal": "none found", "window": [0.07, 0.2], "at_the_core": "none found", "binding_eV_with_the_Fermi_level_at_the_window's_ends": [1.02, 1.28]}, "HSE06": {"crystal's_gap": 0.78, "in_the_perfect_crystal": {"+2/0": 0.02}, "window": [0.1, 0.42], "at_the_core": "none found", "binding_eV_with_the_Fermi_level_at_the_window's_ends": [0.65, 1.25]}}, "structures_in_r²SCAN": {"about": "Of the main states. Atoms are given in Å from the guest, with z along the line, and at the core y normal to {111}. The crystal's nearest neighbours are 2.66 Å apart. An interstitial's clean site is the six nearest atoms of the clean cell. A Löwdin charge depends on its basis, and suits only a comparison of the two places.", "clean_core": {"period_ang": 8.67, "in_8.67_ang_of_line": {"rings_of_3_4_5_or_7_atoms": {"5": 4, "7": 8}, "atoms_without_their_four_usual_neighbours": {"Sb bonded to 3 Ga and 1 Sb": 4}}, "shortest_and_longest_bonds_ang": {"Ga–Sb": [2.6, 2.78], "Sb–Sb": [2.91, 2.91]}, "least_and_greatest_bond_angle_deg": [95, 134]}, "at_the_core": {"ang_from_the_core's_middle": 1.6, "side": "the extra half-plane's (compressed)", "clean_site's_Voronoi_volume_percent_over_the_crystal's": 4.3, "electron's_potential_energy_at_the_clean_site_over_the_far_atoms'_eV": -0.38, "nearest_atoms": "1 Ga + 2 Sb at 2.33–2.59 Å", "host_atoms_that_moved_over_0.3_bonds": 4, "Lowdin_charge_e": 1.12, "moment_added_to_the_cell_muB": 0.0, "charge_correction_eV": 0.16, "atoms": ["Zn 0.00 0.00 0.00", "Ga -2.11 0.79 0.55", "Sb 2.48 -0.24 0.17", "Sb -0.39 -0.26 -2.55", "Sb -1.92 -0.22 3.01", "Sb -0.03 -3.60 0.19", "Ga -1.07 -2.79 -2.13", "Sb -1.40 3.39 0.16", "Ga 2.50 -2.87 0.15", "Ga -1.32 -2.79 2.40", "Ga 3.37 0.80 -2.07", "Ga 3.42 0.88 2.32", "Ga 1.27 4.18 0.12", "Sb -4.55 -0.08 0.10", "Sb 2.08 -0.37 -4.06", "Ga -2.04 0.86 -4.23", "Sb 2.66 3.39 -2.07"]}, "in_the_perfect_crystal": {"nearest_atoms": "4 Sb + 1 Ga at 2.57–2.72 Å", "host_atoms_that_moved_over_0.3_bonds": 1, "Lowdin_charge_e": 1.18, "moment_added_to_the_cell_muB": 0.0, "relaxation_volume_from_the_cell's_pressure_ang3": 15.6, "atoms": ["Zn 0.00 0.00 0.00", "Sb 1.21 -0.86 2.09", "Ga -1.24 0.88 -2.15", "Sb 1.22 -0.86 -2.27", "Sb -0.05 2.72 -0.09", "Sb -2.58 -0.86 -0.09", "Ga -0.06 0.04 4.22", "Ga 3.69 0.04 2.07", "Ga 1.19 -3.50 2.07", "Ga 2.44 3.61 -0.13", "Ga 3.70 0.05 -2.30", "Ga 1.19 -3.51 -2.30", "Ga -2.59 -3.51 -0.13", "Ga -1.33 3.61 2.05", "Ga -3.85 0.05 2.05", "Ga -0.01 0.01 -4.52", "Ga -1.32 3.69 -2.28", "Ga -3.92 0.01 -2.28"]}}, "notes_on_the_results": {"doubts": ["Atoms over two bonds from the defect moved by up to 1.4 Å, so the core has shifted or been rebuilt, and the value holds for one defect in each 17 Å of line.", "In r²SCAN the clean cell would itself take up charge at that Fermi level, so the neutral line isn't the true reference there.", "Our DFT code warned of gap_may_close in HSE06 and the dielectric-dependent r²SCAN hybrid."]}, "run_times": ["r²SCAN relaxation of the host alone in the dipole's cell, with a search for lower electronic states, in our DFT code (576 atoms): 64 s on one H100.", "a search of a defect's sites and shapes, with the learned potential PET-MAD, 2 runs (576 atoms): 293 to 589 s each on 16 vCPUs (AMD EPYC).", "r²SCAN relaxation of the defect in the dipole's cell, with a search for lower electronic states, in our DFT code, 36 runs (577 atoms): 65 to 213 s each on one H100.", "relaxations with a learned potential, and not DFT, 16 runs (577 atoms): 4 to 27 s each on one shared H100.", "r²SCAN relaxation of the host after the guest has left, in the dipole's cell, with a search for lower electronic states, in our DFT code, 7 runs (576 atoms): 65 to 121 s each on one H100.", "HSE06 single point of the defect in the dipole's cell, with a search for lower electronic states, in our DFT code, 3 runs (577 atoms): 144 to 157 s each on one H100.", "HSE06 single point of the host alone in the dipole's cell, with a search for lower electronic states, in our DFT code (576 atoms): 132 s on one H100.", "r²SCAN relaxation of carriers that the clean core traps, in the dipole's cell, with a search for lower electronic states, in our DFT code, 2 runs (576 atoms): 67 to 74 s each on one H100.", "HSE06 single point of carriers that the clean core traps, in the dipole's cell, with a search for lower electronic states, in our DFT code (576 atoms): 142 s on one H100.", "dielectric-dependent r²SCAN hybrid single point of the defect in the dipole's cell, with a search for lower electronic states, in our DFT code (577 atoms): 179 s on one H100.", "dielectric-dependent r²SCAN hybrid single point of the host alone in the dipole's cell, with a search for lower electronic states, in our DFT code (576 atoms): 180 s on one H100.", "r²SCAN relaxation of the host alone in the perfect supercell, with a search for lower electronic states, in our DFT code (576 atoms): 57 s on one H100.", "r²SCAN relaxation of the defect in the perfect supercell, with a search for lower electronic states, in our DFT code, 13 runs (577 atoms): 57 to 242 s each on one H100.", "HSE06 single point of the defect in the perfect supercell, with a search for lower electronic states, in our DFT code, 2 runs (577 atoms): 140 to 144 s each on one H100.", "HSE06 single point of the host alone in the perfect supercell, with a search for lower electronic states, in our DFT code (576 atoms): 136 s on one H100.", "dielectric-dependent r²SCAN hybrid single point of the defect in the perfect supercell, with a search for lower electronic states, in our DFT code (577 atoms): 174 s on one H100.", "dielectric-dependent r²SCAN hybrid single point of the host alone in the perfect supercell, with a search for lower electronic states, in our DFT code (576 atoms): 161 s on one H100."]}